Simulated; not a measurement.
{"series": "Splitting the dimer of MBr4, in the gas", "what_changes": "the central atom, M", "about": "These values are gathered from the members' own records, and the series may have further members that aren't given here. A pair of members is compared in the methods that have both. The methods disagree on it if two put it in opposite orders, each by more than any stated margin, and it's otherwise too close to tell if one is within that margin. Signs are counted likewise. A percentage is null where the mean size is within the margin. Agreement between methods doesn't show that they're right.", "quantities": [{"quantity": "the reaction's enthalpy at 298 K, in kJ/mol", "methods_and_checks": ["Single points, in Gaussian bases, on PBE0-D3(BJ) structures, with shared vibrational and spin–orbit terms. CCSD(T) is in a triple-zeta basis, with MP2's correction to quadruple zeta. A member may never have been made. The check that follows covers only the members that are marked as within it. On 20 measured enthalpies of splitting dimers (halides of Li, Na, K, Al, Ga, In, Sn and Fe, and Al2Me6), ωB97M-V is off by a mean of 5 kJ/mol (3.1%), and passes the marks that were set beforehand."], "members": [{"member": "TiBr4", "note": "The lowest dimer found is a loose pair, with no bonded bridge.", "ωB97M-V": 12.9, "PBE0-D3(BJ)": 17.0, "r²SCAN-D4": 8.8, "ωB97M(2)": 13.1, "CCSD(T)": 15.9}, {"member": "ZrBr4", "note": "The dimer is bridged by 2 Br.", "ωB97M-V": 34.3, "PBE0-D3(BJ)": 34.6, "r²SCAN-D4": 22.7, "ωB97M(2)": 37.8, "CCSD(T)": 37.6}, {"member": "HfBr4", "note": "The dimer is bridged by 2 Br.", "ωB97M-V": 28.4, "PBE0-D3(BJ)": 28.0, "r²SCAN-D4": 15.0, "ωB97M(2)": 32.8, "CCSD(T)": 30.5}, {"member": "VBr4", "note": "The lowest dimer found is a loose pair, with no bonded bridge. In ωB97M-V the broken-symmetry singlet (a mixture of spins, with ⟨S²⟩ = 1.04 in ωB97M-V) of [VBr4]2 is only 0 kJ/mol higher, which is too little to be sure of its spin.", "ωB97M-V": 13.3, "PBE0-D3(BJ)": 17.0, "r²SCAN-D4": 9.6, "ωB97M(2)": 14.4}, {"member": "MoBr4", "note": "The dimer is bridged by 2 Br. In ωB97M-V the broken-symmetry singlet (a mixture of spins, with ⟨S²⟩ = 2.04 in ωB97M-V) of [MoBr4]2 is only 2 kJ/mol higher, which is too little to be sure of its spin.", "ωB97M-V": 44.6, "PBE0-D3(BJ)": 47.8, "r²SCAN-D4": 29.8, "ωB97M(2)": 56.1}, {"member": "SnBr4", "note": "It's within the check. The lowest dimer found is a loose pair, with no bonded bridge.", "ωB97M-V": 15.9, "PBE0-D3(BJ)": 17.1, "r²SCAN-D4": 10.6, "ωB97M(2)": 14.2, "CCSD(T)": 16.1}], "agreement": {"margin": 4.0, "all methods": {"on_each_member's_sign": {"agree": 6, "disagree": 0}, "on_each_pair's_order": {"agree": 12, "disagree": 0, "too_close_to_tell": 3}}, "PBE0-D3(BJ) against ωB97M-V": {"on_each_member's_sign": {"agree": 6, "disagree": 0}, "on_each_pair's_order": {"agree": 12, "disagree": 0, "too_close_to_tell": 3}, "mean_difference": 2.02, "mean_absolute_difference_as_percent_of_the_mean_size": 8.6, "mean_absolute_difference_in_changes_between_members_as_percent_of_their_mean_size": 14.8}, "r²SCAN-D4 against ωB97M-V": {"on_each_member's_sign": {"agree": 6, "disagree": 0}, "on_each_pair's_order": {"agree": 12, "disagree": 0, "too_close_to_tell": 3}, "mean_difference": -8.82, "mean_absolute_difference_as_percent_of_the_mean_size": 35.4, "mean_absolute_difference_in_changes_between_members_as_percent_of_their_mean_size": 38.3}, "ωB97M(2) against ωB97M-V": {"on_each_member's_sign": {"agree": 6, "disagree": 0}, "on_each_pair's_order": {"agree": 12, "disagree": 0, "too_close_to_tell": 3}, "mean_difference": 3.17, "mean_absolute_difference_as_percent_of_the_mean_size": 15.0, "mean_absolute_difference_in_changes_between_members_as_percent_of_their_mean_size": 34.6}, "CCSD(T) against ωB97M-V": {"on_each_member's_sign": {"agree": 4, "disagree": 0}, "on_each_pair's_order": {"agree": 5, "disagree": 0, "too_close_to_tell": 1}, "mean_difference": 2.15, "mean_absolute_difference_as_percent_of_the_mean_size": 9.4, "mean_absolute_difference_in_changes_between_members_as_percent_of_their_mean_size": 13.3}}}]}